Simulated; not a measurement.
{"formula": "SrSc2Si3O10", "space_group": "P2_1/m", "property": "refractive index and optical absorption", "method": {"name": "r²SCAN by independent particles, moved to HSE06's gap, without excitons, local fields, phonons or spin–orbit coupling", "program": "dft", "known_error": "In our tests on 54 crystals with direct gaps over 1.2 eV, it missed the refractive index measured below the gap by 3% on average, while Abbe numbers were about a quarter too high, and absorption near the edge was often only half the measured."}, "notes": ["The onsets share the error of HSE06's gap. In our tests on 19 crystals other than halides to which it gave over 6 eV, HSE06 missed the measured gap, mostly an edge of absorption, by 0.65 eV on average, and was usually too narrow.", "Coordinates of k are in the reciprocal axes of the conventional cell.", "The remaining notes are on the crystal's structure and ground state.", "The gap in r²SCAN is typically 20 to 30% too narrow, by our tests."], "values": {"refractive_index_at_long_wavelengths": 1.73, "electronic_permittivity": 2.98, "refractive_index_at_589_nm": 1.75, "refractive_index_at_589_nm_by_polarisation": {"along b": 1.72, "at 40° from a": 1.75, "at 24° from c": 1.76}, "birefringence_at_long_wavelengths": 0.038, "birefringence_at_589_nm": 0.041, "abbe_number": 59, "onset_of_direct_absorption_at_1_per_μm_eV": 6.94, "onset_above_band_gap_eV": 0.15, "onset_of_direct_absorption_at_10_per_μm_eV": 7.01, "direct_absorption_at_589_nm_per_μm": 0, "efficiency_of_an_ideal_solar_cell_0.5_μm_thick_by_direct_absorption_percent": 0.0}, "structure": {"cell": {"a": 5.24, "b": 11.729, "c": 6.527, "beta": 106.1}, "sites": [["Sr", "2e", 0.2415, 0.25, 0.0029], ["Sc", "4f", 0.1545, 0.6018, 0.6758], ["Si", "2e", 0.4213, 0.25, 0.5288], ["Si", "4f", 0.3034, 0.5524, 0.2006], ["O", "2e", 0.1241, 0.25, 0.3687], ["O", "2e", 0.6509, 0.25, 0.407], ["O", "4f", 0.1167, 0.5389, 0.3632], ["O", "4f", 0.1322, 0.614, 0.9846], ["O", "4f", 0.4481, 0.141, 0.6884], ["O", "4f", 0.4517, 0.0655, 0.1818]], "relaxed_in": "r²SCAN", "starting_structure": "a guess, made by putting other elements into another crystal's structure, and relaxing or resizing it with learned potentials"}, "ground_state": {"method": "r²SCAN", "program": "dft", "energy_above_hull_meV_per_atom": 0, "magnetic_order": "none"}, "notes_on_the_results": {"notes": ["Every transition is moved up by 1.41 eV, which makes the least direct gap 6.83 eV, as in HSE06. The band gap in HSE06 is 6.79 eV, and without phonons nothing is absorbed between the two.", "The transition across r²SCAN's least direct gap, at the zone-boundary point k = (0, 0, 0.5), is forbidden or nearly so: its Kane energy 2|p|²/m is under 0.01 eV. The first transition at that point whose mean Kane energy is 1 eV or more lies 0.85 eV higher.", "The polarisations' onsets lie close together: their spread, from where one reaches 1 per μm to where all do, is 0.03 eV.", "Up to 14 eV, the mean ε₂, smoothed, has peaks of 2.0 at 7.6 eV and 4.2 at 10.1 eV."]}, "run_times": {"this_property": ["HSE06 single point with band energies (32 atoms, 12 k-points, bands at 7 k-points): 29 s on 16 vCPUs (AMD EPYC).", "r²SCAN single point with independent-particle optics, 2 runs (32 atoms, 48 k-points): 16 s (1 k-point for the optics, 87 empty bands) and 5.6 min (117 empty bands) on 16 vCPUs (AMD EPYC).", "Together these used 1.7 vCPU-hours."]}}